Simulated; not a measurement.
{"formula": "Sr3Pd4In4", "space_group": "I-43m", "property": "electric field gradients and quadrupole couplings", "method": {"name": "r²SCAN", "program": "our DFT code", "known_error": "In our tests on 74 crystals, 83 quadrupole couplings of various elements lay typically 10% from the measured ones, and within 25% four times in five, though small ones can be far off."}, "notes": ["The gradients are for atoms at rest. Vzz is the tensor's principal value of largest size. A coupling is the size of eQVzz/h, for the isotope's tabulated quadrupole moment Q (Stone, IAEA, INDC(NDS)-0833, 2021).", "Spin–orbit coupling is left out, which can move the gradients at and beside In. In our tests it moved some heavy elements' by next to nothing, and Bi's in Bi₂Se₃ by over half.", "The gradient at Pd is what is left of large parts that cancel. In our repeats of gradients over 0.3 × 10²¹ V/m² that passed our other checks, our DFT code's and VASP's sizes differed by over a quarter at 3 of 36 sites of Pd and 12 of 55 of Pt."], "caution": "Some of these results are doubtful; see the notes after them.", "structure": {"cell": {"a": 8.245}, "sites": [["Sr", "6b", 0, 0.5, 0.5], ["Pd", "8c", 0.1249, 0.1249, 0.1249], ["In", "8c", 0.3066, 0.3066, 0.3066]], "relaxed_in": "r²SCAN", "starting_structure": "a calculated one from the Alexandria database"}, "values": {"sites": {"Sr": {"Vzz_1e21_V_per_m2": -10.9, "asymmetry": 0.0, "isotope": "87Sr", "quadrupole_coupling_size_MHz": 80.3, "highest_NQR_line_MHz": 13.4}, "Pd": {"Vzz_1e21_V_per_m2": -2.15, "asymmetry": 0.0, "isotope": "105Pd", "quadrupole_coupling_size_MHz": 34.2, "highest_NQR_line_MHz": 10.3}, "In": {"Vzz_1e21_V_per_m2": -15.0, "asymmetry": 0.0, "Vzz_axis": "along ⟨111⟩ (towards a neighbouring Pd)", "isotope": "115In", "quadrupole_coupling_size_MHz": 280, "highest_NQR_line_MHz": 46.7}}}, "ground_state": {"method": "r²SCAN", "program": "our DFT code", "energy_above_hull_meV_per_atom": 55, "magnetic_order": "none"}, "notes_on_the_results": {"notes": ["Among the atoms of In, Vzz lies along 4 different directions.", "By Löwdin's projections, In's p orbital along the axis of Vzz holds 0.77 electrons, and the two across it 0.70 each on average. These counts move charge from anions to cations, so they compare only between sites with like neighbours, and to about 0.03 electron. In our tests an imbalance of under 0.2 electron followed the gradient poorly.", "At Sr and Pd, a coarser mesh of k-points may change the gradient by up to a quarter, or by 0.04 × 10²¹ V/m² where it is small.", "The remaining notes are on the crystal's structure and ground state.", "Another structure of this formula, one from Alexandria in space group Immm, lies 42 meV per atom below the crystal."]}, "run_times": {"this_property": ["Our DFT code, r²SCAN single point with electric field gradients, 2 runs (11 atoms): 26 s (7×7×7 k-mesh) and 27 s (9×9×9 k-mesh) on 4 vCPUs (Intel Xeon).", "Our DFT code, r²SCAN single point (11 atoms, 7×7×7 k-mesh): 36 s on 4 vCPUs (Intel Xeon).", "Together these used 5.9 vCPU-minutes."]}}